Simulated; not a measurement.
{"fragment": "Al(N(CH3)2)(Me-amd)", "formula": "AlC6H15N3", "abbreviations": {"Me-amd": "N,N'-dimethylacetamidinate, C4H9N2"}, "face": "Ni₂Al₃(10-11)", "about": "Part of a network of reactions for the thermal atomic layer deposition of Ni2Al3 on itself. The slab was cut from the crystal at rev-vdW-DF2's lattice (a = 4.023, c = 4.895 Å), and is 8.5 Å thick, with its lowest 56% of atoms held and Al outermost. In rev-vdW-DF2 it had the lowest surface energy of 27 endings of 9 low-index faces that aren't polar, each in its smallest cell, at chemical potentials midway between those of the film's equilibria with its two neighbouring solids. In rev-vdW-DF2's tests of this slab with Cl, CO and an adatom, a finer k-mesh than the energies' moved an energy of adsorption by up to 0.01 eV (0.9%), a wider cell (where the site was the same) by 0.01 eV (0.9%), and more held layers by 0.04 eV (2.9%), where the percentages are of those energies' mean size.", "method": "Plane-wave PAW DFT. rev-vdW-DF2 made the structures and vibrations, from starts that learned potentials proposed, and r²SCAN+rVV10, optB88-vdW and RPBE are single points on those structures. optB88-vdW is close kin to rev-vdW-DF2, so their agreement shows little, and RPBE has no dispersion, so it binds large fragments too weakly. A star marks what is adsorbed. Each fragment is alone in its cell on a clean face, where a film that grows is crowded and rough. Energies are electronic, with no zero-point energy unless they say so. The slab is Al96Ni48, with its lowest 80 atoms held, in a cell of 1.93 nm² by 27.5 Å, with a dipole correction. Its k-mesh is 2×2 shifted for structures and 3×3 for energies, which are extrapolated from a Gaussian smearing of 0.2 eV. Each energy had a search for lower electronic states. rev-vdW-DF2's also tested for a magnet, and the other methods have spin only where it found one. Free molecules and solids were relaxed in rev-vdW-DF2 too, in cells and meshes of their own, and each method has one cutoff for them and the slab. Atoms count as bonded within 1.22 times the sum of their covalent radii plus 0.1 Å, and hollows of different stacking aren't told apart. Wavenumbers are with the slab held still, so by the reduced mass the stretch of a bond to one of its atoms is too low, by up to about half where that atom is much the lighter.", "search": "The learned potential PET-MAD relaxed 112 starts, which were made by docking it at random sites. It then tried 96 changes to the lowest. Another learned potential relaxed 144 more starts. DFT relaxed 4 of the proposed structures.", "known_errors": ["Against 9 binding energies of H, O and small molecules on Ru, Rh and Ir, derived from measurements, the mean absolute error was 0.33 eV (29% of the mean size) in rev-vdW-DF2, 0.49 (43%) in r²SCAN+rVV10, 0.33 (29%) in optB88-vdW and 0.29 (25%) in RPBE. In rev-vdW-DF2, all of them were too strong. RPBE's error is mostly that of NH₃ and two alkanes, which it binds too weakly or not at all. In rev-vdW-DF2, 7 differences between them of over 0.2 eV (0.61 on average) were 25% off, and 100% had the right sign. So rev-vdW-DF2 missed our pass mark (0.2 eV and 25%, with differences under 50% off and 85% right in sign). Trends between faces are barely tested. No measured case had a halogen, a precursor or a large ligand, or was on Mo or a compound.", "In all 26 whole reactions that were checked against tabulated enthalpies (of metal halides, carbonyls and RuO₄), all four methods put the way from the gaseous precursor to the film too far uphill, by a mean 1.6 to 1.9 eV a molecule (47% to 57% of the mean size). Their spread doesn't show this error, and how it's shared among the steps is unknown.", "A random 75 early fragments were searched again, about three times as hard and from another seed. In rev-vdW-DF2 that found a state over 0.1 eV lower (3% of a mean formation energy) in 6 of them, by at most 0.8 eV. The larger ones among them had had about 50 to 65 starts on PET-MAD, where later ones have 112."], "first_starts_that_became_something_else_on_PET-MAD": {"Al(CH3CNCH3)(N(CH3)2)(CH3N)*": 2}, "formation_energy_eV": {"reaction": "Al(solid) + 6 CH4(g) + 3 NH3(g) → Al(N(CH3)2)(Me-amd)* + 9 H2(g)", "rev-vdW-DF2": 2.83, "r²SCAN+rVV10": 3.54, "optB88-vdW": 2.38, "RPBE": 5.8, "range": "3.42 eV, 94% of their mean size (1.16 eV without RPBE)", "signs": "agree"}, "in_rev-vdW-DF2": {"bonded": "Al to 3 Al; N to 1 Al (×2); C to 1 Al", "bonds_to_the_slab_Å": {"Al1–Al(s)": [2.54, 3.05, 3.05], "N15–Al(s)": [2.0], "C16–Al(s)": [2.05], "N21–Al(s)": [2.0]}, "own_bonds_Å": {"Al1–N6": 1.8, "C2–N6": 1.45, "N6–C7": 1.45, "Al1–N15": 1.97, "C11–N15": 1.48, "Al1–C16": 2.53, "N15–C16": 1.55, "C16–C17": 1.52, "Al1–N21": 1.97, "C16–N21": 1.55, "N21–C22": 1.48}, "bader_charge_e": "not given, as its basins were doubtful", "work_function_eV": {"clean": 3.88, "with_it": 3.64}, "largest_move_of_a_slab_atom_Å": 0.31, "poses_and_their_eV_above_it_on_the_structures_mesh": [["Al to 3 Al; N to 1 Al (×2); C to 1 Al", 0.0], ["Al to 3 Al; N to 1 Al (×2); C to 1 Al", 0.05], ["Al to 4 Al and 1 Ni; N to 1 Al (×2); C to 1 Al; N to 2 Al", 0.21]], "structure_Å": "Al1 0.00 0.00 2.30; C2 -1.91 1.31 3.98; H3 -2.73 0.79 4.52; H4 -1.72 2.26 4.51; H5 -2.29 1.56 2.97; N6 -0.72 0.49 3.88; C7 -0.19 0.14 5.18; H8 0.71 -0.48 5.08; H9 0.08 1.04 5.77; H10 -0.92 -0.44 5.78; C11 0.25 -2.92 3.00; H12 0.52 -2.67 4.03; H13 -0.84 -3.08 2.96; H14 0.74 -3.88 2.74; N15 0.60 -1.85 2.04; C16 2.08 -1.40 1.98; C17 2.91 -1.95 3.12; H18 3.95 -1.59 3.04; H19 2.53 -1.70 4.13; H20 2.97 -3.05 3.05; N21 1.94 0.14 2.04; C22 2.80 0.87 2.99; H23 2.67 0.54 4.03; H24 2.53 1.94 2.95; H25 3.87 0.79 2.73; Al(s) -0.73 0.48 -0.08; Al(s) -0.08 -2.20 0.19; Al(s) 2.00 0.91 0.19; Al(s) 2.77 -1.86 0.11"}, "run_times": ["a search for a fragment's poses with the learned potential PET-MAD (169 atoms): 1,647 s on 16 vCPUs (AMD EPYC).", "relaxations with a learned potential, and not DFT (169 atoms): 40 s on one shared H100.", "rev-vdW-DF2 relaxation of a slab, 5 runs (144 to 169 atoms): 128 to 770 s each on 16 vCPUs (AMD EPYC, Intel Xeon).", "rev-vdW-DF2 single point on a slab, with a search for lower electronic states, 2 runs (144 atoms): 99 to 707 s each on 16 vCPUs (AMD EPYC, Intel Xeon).", "r²SCAN+rVV10 single point on a slab, with a search for lower electronic states, 2 runs (144 to 169 atoms): 380 to 457 s each on 16 vCPUs (Intel Xeon).", "optB88-vdW single point on a slab, with a search for lower electronic states, 2 runs (144 to 169 atoms): 102 to 242 s each on 16 vCPUs (AMD EPYC, Intel Xeon).", "RPBE single point on a slab, with a search for lower electronic states, 2 runs (144 to 169 atoms): 76 to 187 s each on 16 vCPUs (AMD EPYC, Intel Xeon).", "a run of the DFT code that needed more memory (169 atoms): 412 s on 16 vCPUs (AMD EPYC).", "rev-vdW-DF2 single point on a slab, with a search for lower electronic states (169 atoms): 309 s on 32 vCPUs (AMD EPYC).", "rev-vdW-DF2 force constants of an adsorbate by finite differences in the DFT code, 5 runs (169 atoms): 949 to 1,434 s each on 16 vCPUs (AMD EPYC)."]}